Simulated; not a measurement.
{"formula": "AcAgOS", "space_group": "P4/nmm", "property": "band gap under pressure", "method": {"name": "r²SCAN, from cells of slightly less and more volume with the shape and atoms relaxed, at 0 K", "program": "dft", "known_error": "In our tests of r²SCAN on nine mostly stiff crystals without moments, the gap's dE/d ln V was on average 1.0 eV from the measured one and its dE/dP 7 meV per GPa, though a soft crystal's error per GPa can be many times that."}, "notes": ["The slopes leave out spin–orbit coupling, which can change them.", "The remaining notes are on the crystal's structure and ground state.", "r²SCAN puts Cu's and Ag's filled d levels too high, so such a compound's gap is typically 0.6 to 1.1 eV too narrow, and can close."], "values": {"gap_slope_with_pressure_meV_per_GPa": 30.8, "gap_slope_with_log_volume_eV": -2.24, "least_direct_gap_slope_with_log_volume_eV": -2.24, "hydrostatic_bulk_modulus_GPa": 72.5}, "structure": {"origin_choice": 2, "cell": {"a": 4.176, "c": 9.219}, "sites": [["Ag", "2a", 0.75, 0.25, 0], ["Ac", "2c", 0.25, 0.25, 0.3587], ["O", "2b", 0.75, 0.25, 0.5], ["S", "2c", 0.25, 0.25, 0.8171]], "relaxed_in": "r²SCAN", "starting_structure": "a calculated one from the Alexandria database"}, "ground_state": {"method": "r²SCAN", "program": "dft", "energy_above_hull_meV_per_atom": 0, "band_gap_eV": 1.61, "band_gap_with_spin_orbit_eV": 1.57, "magnetic_order": "none"}, "notes_on_the_results": {"notes": ["With 2% less and more volume (steps of 0.02 in ln V), and the shape and atoms relaxed, the pressure changes by +1.52 and −1.39 GPa, which is a bulk modulus of 72.5 GPa. Each 1% of volume changes a by 0.23% and c by 0.54%.", "The r²SCAN gap changes by +45 meV when squeezed and by −45 meV when stretched, so dE/d ln V is −2.24 eV and dE/dP is 30.8 meV per GPa.", "The gap stays direct, so the least direct gap has nearly the same slope."]}, "run_times": {"this_property": ["r²SCAN relaxation in a fixed cell, 5 runs (8 atoms, 256 k-points): from 24 s (1 step) to 72 s (5 steps) on 4 vCPUs (Intel Xeon), summing to 4.2 min.", "r²SCAN single point with band energies, 3 runs (8 atoms, 64 k-points): from 9 s (bands at 24 k-points) to 10 s (bands at 30 k-points) on 4 vCPUs (Intel Xeon), summing to 28 s.", "Together these used 19 vCPU-minutes."]}}